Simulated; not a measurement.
{"formula": "Ca2RuP4", "space_group": "P2_1/c", "property": "elastic stiffness", "method": {"name": "r²SCAN, from the stresses under strains of about 1% with the atoms relaxed, at 0 K", "program": "dft", "known_error": "In our tests of r²SCAN on semiconductors and insulators without moments, the bulk modulus was typically 6% from the measured one (167 crystals), and the shear modulus 4%, mostly too high (57). The strained cells have tetrahedra with Blöchl's correction."}, "notes": ["The constants are the independent ones, in Voigt's notation, with x along a and y in the plane of a and b.", "The first three moduli are a polycrystal's, as Hill's means of Reuss's and Voigt's bounds, and they give the sound speeds and the Debye temperature. The hydrostatic bulk modulus is a single crystal's, in the limit of zero pressure. The minimum conductivity is Cahill's estimate of what vibrations alone would carry in the same solid fully disordered, at high temperature, and isn't the crystal's.", "An elastically stable crystal can still have unstable vibrations."], "caution": "The crystal's structure or ground state is in some doubt; see the notes after the results.", "structure": {"cell": {"a": 7.577, "b": 5.975, "c": 5.977, "beta": 91.72}, "sites": [["Ca", "4e", 0.3266, 0.0057, 0.7306], ["Ru", "2a", 0, 0, 0], ["P", "4e", 0.0394, 0.634, 0.8693], ["P", "4e", 0.2868, 0.5049, 0.7314]], "relaxed_in": "r²SCAN", "starting_structure": "a calculated one from the Alexandria database"}, "values": {"bulk_modulus_GPa": 90.0, "shear_modulus_GPa": 57.3, "young_modulus_GPa": 142, "poisson_ratio": 0.24, "elastically_stable": true, "elastic_constants_GPa": {"C11": 167, "C12": 25.6, "C13": 37.1, "C22": 230, "C23": 40.0, "C33": 217, "C44": 65.5, "C55": 36.1, "C66": 37.9, "C15": 2.9, "C25": -3.9, "C35": -0.7, "C46": -9.8}, "density_g_per_cm3": 3.75, "hydrostatic_bulk_modulus_GPa": 89.0, "bulk_modulus_bounds_GPa": [89.0, 91.1], "shear_modulus_bounds_GPa": [52.5, 62.0], "universal_anisotropy_index": 0.92, "bulk_over_shear_modulus": 1.57, "young_moduli_along_x_y_z_GPa": [158, 220, 204], "linear_compressibilities_along_x_y_z_per_TPa": [4.8, 3.26, 3.18], "longitudinal_sound_speed_km_per_s": 6.66, "transverse_sound_speed_km_per_s": 3.91, "mean_sound_speed_km_per_s": 4.33, "debye_temperature_K": 481, "minimum_lattice_thermal_conductivity_W_per_m_K": 1.1}, "ground_state": {"method": "r²SCAN", "program": "dft", "energy_above_hull_meV_per_atom": 67, "magnetic_order": "none"}, "notes_on_the_results": {"notes": ["The remaining notes are on the crystal's structure and ground state.", "In r²SCAN, a gap as narrow as this crystal's is often half the real one, or less."]}, "run_times": {"this_property": ["r²SCAN relaxation in a fixed cell for the elastic constants, 9 runs (14 atoms, 1,296 k-points): from 36 s (5 steps) to 2.0 min (8 steps) on 16 vCPUs, summing to 11 min.", "r²SCAN single point for the elastic constants (14 atoms, 1,296 k-points): 23 s on 16 vCPUs (AMD EPYC).", "Together these used 2.9 vCPU-hours."]}}